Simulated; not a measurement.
{"formula": "Cs3ErSc2Te6", "space_group": "C2/m", "property": "refractive index and optical absorption", "method": {"name": "r²SCAN+rVV10 by independent particles, moved to HSE06's gap, without excitons, local fields, phonons or spin–orbit coupling", "program": "our DFT code", "known_error": "We have no test with 4f electrons held in the core, and in our tests on 54 other crystals with direct gaps over 1.2 eV, it missed the refractive index measured below the gap by 3% on average."}, "notes": ["If p, d or f levels of Te form a band edge, spin–orbit coupling mixes them, which can brighten a weak or forbidden transition, though not one that parity forbids, and can shrink the spread between polarisations. The 4f electrons of Er are held in the core, so every transition from or to them is missing, and the real crystal can absorb light below these onsets.", "The onsets share the error of HSE06's gap. In our tests on six semiconductors with 4f electrons in the core, HSE06's gap was narrower than the measured one, mostly an edge of absorption, by 0.35 eV on average and by up to 0.6.", "The remaining notes are on the crystal's structure and ground state.", "Er is calculated as trivalent, with its 4f electrons held in the core, so their moment and levels are left out. Its PAW file is pslibrary's, regenerated with an added f projector that was set by agreement with VASP.", "The gap in r²SCAN+rVV10 is typically 20 to 30% too narrow, by our tests.", "With spin–orbit coupling a gap in r²SCAN+rVV10 is usually too narrow, so it needn't be nearer the real one than the gap without.", "The ground state's values with spin–orbit coupling are our DFT code's without it, plus the changes that VASP finds in r²SCAN, since our DFT code can't add it with our PAW files that hold 4f electrons in the core."], "caution": "Some of these results are doubtful; see the notes after them.", "structure": {"cell": {"a": 7.56, "b": 13.093, "c": 9.162, "beta": 105.97}, "sites": [["Cs", "2a", 0, 0, 0], ["Cs", "4g", 0, 0.3368, 0], ["Er", "2d", 0, 0.5, 0.5], ["Sc", "4h", 0, 0.167, 0.5], ["Te", "4i", 0.2188, 0, 0.6835], ["Te", "8j", 0.2328, 0.3289, 0.6851]], "relaxed_in": "r²SCAN+rVV10", "starting_structure": "a calculated one from the Alexandria database"}, "values": {"refractive_index_at_long_wavelengths": 2.57, "electronic_permittivity": 6.62, "refractive_index_at_589_nm": 3.0, "refractive_index_at_589_nm_by_polarisation": {"perpendicular to the ab plane": 2.74, "along b": 3.11, "along a": 3.11}, "birefringence_at_long_wavelengths": 0.152, "birefringence_at_589_nm": 0.373, "abbe_number": null, "onset_of_direct_absorption_at_1_per_μm_eV": 2.36, "onset_above_band_gap_eV": 0.71, "onset_of_direct_absorption_at_10_per_μm_eV": 2.49, "direct_absorption_at_589_nm_per_μm": 0, "efficiency_of_an_ideal_solar_cell_0.5_μm_thick_by_direct_absorption_percent": 10.0}, "ground_state": {"method": "r²SCAN+rVV10", "program": "our DFT code", "energy_above_hull_meV_per_atom": 4, "magnetic_order_without_4f_moments": "none"}, "notes_on_the_results": {"notes": ["Every transition is moved up by 0.52 eV, which makes the least direct gap 2.28 eV, as in HSE06. The band gap in HSE06 is 1.65 eV, and without phonons nothing is absorbed between the two.", "The transition across r²SCAN+rVV10's least direct gap, at Γ, is weak: its Kane energy 2|p|²/m is 0.34 eV, as a mean over polarisations. That is summed over the 2 transitions within about 0.03 eV of the lowest. The first transition at that point whose mean Kane energy is 1 eV or more lies 0.10 eV higher.", "Some polarisation reaches 1 per μm at 2.35 eV, and at 2.61 eV all of them do, a spread of 0.26 eV. The first polarisation lies along a and the last perpendicular to the ab plane, 89° apart.", "Up to 9 eV, the mean ε₂, smoothed by 0.1 eV, has peaks of 7.9 at 3.0 eV, 7.2 at 4.5 eV and 7.9 at 6.5 eV.", "The mean index rises by 0.6038 from 656 to 486 nm, for an Abbe number of 3.3, which doesn't count, since the crystal absorbs at or near those wavelengths.", "Sunlight (AM1.5G) offers 24.1 mA/cm² above the band gap of 1.65 eV, of which a film 500 nm thick on a mirror, with no reflection at its front, absorbs 8.3 by direct transitions. With only the radiative loss of a perfect absorber with that gap, a film's efficiency would be 10.0%. With so indirect a gap a real film also absorbs with a phonon's help, as silicon does, and could be far more efficient.", "Spin–orbit coupling, which is left out, narrows the least direct gap by an estimated 0.29 eV, and may move the onsets by as much. The absorption at 589 nm could then be much stronger.", "The remaining notes are on the crystal's structure and ground state.", "The ground state's band edges weren't searched for again with spin–orbit coupling, so its gap with that may be too wide."]}, "run_times": {"this_property": ["Our DFT code, HSE06 single point with band energies (12 atoms, 36 k-points, bands at 6 k-points): 4.1 min on 32 vCPUs (Intel Xeon).", "Our DFT code, r²SCAN+rVV10 single point with independent-particle optics (12 atoms, 45 k-points, 167 bands, k·p interpolation between the k-points): 3.1 min on 4 vCPUs (Intel Xeon).", "Our DFT code, r²SCAN+rVV10 single point with independent-particle optics (12 atoms, 45 k-points, 1 k-point for the optics, 41 empty bands): 74 s on 4 vCPUs (Intel Xeon).", "Together these used 2.5 vCPU-hours."]}}